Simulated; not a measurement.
{"formula": "Rb3LiV2F9", "space_group": "C2/m", "property": "band gap", "method": {"name": "HSE06, without phonons or spin–orbit coupling", "program": "dft", "known_error": "In our tests HSE06 left no gap in two magnets that are measured to have one of about 1 eV or more."}, "notes": ["The calculation keeps the crystal's symmetry, so it could miss a gap that needs orbitals or charges to order, or atoms to pair.", "The remaining notes are on the crystal's structure and ground state.", "r²SCAN+U can choose the wrong magnetic order, or give one to a crystal that really has none.", "With a U, an order of the d orbitals can distort a crystal far more than it really does."], "caution": "The crystal's structure or ground state is in some doubt; see the notes after the results.", "values": {"band_gap_eV": 0.0, "sizes_of_the_largest_moments_within_atomic_spheres_μB": {"V": 1.88}}, "structure": {"cell": {"a": 10.141, "b": 5.786, "c": 7.149, "beta": 90.87}, "sites": [["Rb", "2a", 0, 0, 0], ["Rb", "4i", 0.3338, 0, 0.6532], ["Li", "2c", 0, 0, 0.5], ["V", "4i", 0.333, 0, 0.167], ["F", "2b", 0, 0.5, 0], ["F", "4e", 0.25, 0.25, 0], ["F", "4i", 0.1702, 0, 0.3239], ["F", "8j", 0.0864, 0.257, 0.6766]], "relaxed_in": "r²SCAN+U (U = 1 eV on V)", "starting_structure": "a calculated one from the Alexandria database"}, "ground_state": {"method": "r²SCAN+U", "program": "dft", "energy_above_hull_meV_per_atom": 12, "band_gap_eV": 0.0, "magnetic_order": "antiferromagnetic"}, "notes_on_the_results": {"notes": ["The bands touch, cross or nearly do, so any gap is under 0.05 eV.", "The band edges aren't followed once the gap has closed, so how far the bands overlap or have crossed is unknown.", "The remaining notes are on the crystal's structure and ground state.", "The crystal's relaxation began in space group P-3m1 with 15 atoms in the primitive cell, and didn't keep that symmetry.", "The ground state's Fermi level lies about 0.3 eV above a gap of about 0.4 eV, with 2 electrons between them for every 30 atoms, and about 0.2 eV below a gap of about 2.4 eV, with 2 holes between them for every 30 atoms.", "The crystal comes out as a metal with its U, which suits insulators: a U favours moments, and an order of charges or orbitals that would open a gap can be missed."]}, "run_times": {"this_property": ["HSE06 single point with band energies, 2 runs (30 atoms, 45 k-points, bands at 8 k-points, spin-polarised): 2.2 to 3.1 min each on 32 vCPUs (Intel Xeon).", "PBEsol+U single point, 2 runs (30 atoms, 8 k-points, spin-polarised): 15 to 16 s each on 4 vCPUs (Intel Xeon).", "PBEsol+U search for the lowest filling of the orbitals (30 atoms, 8 k-points, spin-polarised, light settings): 2.4 min on 4 vCPUs (Intel Xeon).", "Together these used 3.0 vCPU-hours."]}}